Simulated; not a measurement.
{"formula": "RhIrZn2", "space_group": "Cm", "property": "Bader charges", "method": {"name": "r²SCAN, with Bader's analysis of the density", "program": "our DFT code", "known_error": "In our tests on over 100 crystals, our DFT code's and VASP's mean charges of an element differed by 0.01 e in the median, and by about 0.3 e at most, in perchlorates, where our DFT code's match a calculation with all the electrons."}, "notes": ["A Bader charge is not an oxidation state: in a salt it's usually smaller, and in an alloy it also counts how the atoms share the space.", "Our own script averages the atoms' charges, and gives any maximum of the density on a bond between two like atoms of a non-metal or metalloid to those atoms.", "Electrons between the atoms, as in an electride, count as an atom's unless the density has a maximum there.", "The values leave out spin–orbit coupling."], "values": {"mean_charges_e": {"Rh": -0.37, "Ir": -0.64, "Zn": 0.5}, "mean_basin_volumes_Å3": {"Rh": 15.7, "Ir": 17.7, "Zn": 10.7}}, "structure": {"cell": {"a": 9.59, "b": 2.778, "c": 4.475, "beta": 113.09}, "sites": [["Rh", "2a", 0, 0, 0], ["Ir", "2a", 0.2659, 0, 0.5927], ["Zn", "2a", 0.5175, 0, 0.5057], ["Zn", "2a", 0.7493, 0, 0.0873]], "relaxed_in": "r²SCAN", "starting_structure": "a calculated one from the Alexandria database"}, "ground_state": {"method": "r²SCAN", "program": "our DFT code", "energy_above_hull_meV_per_atom": 43, "magnetic_order": "none"}, "run_times": {"this_property": ["Our DFT code, r²SCAN single point with Bader charges (4 atoms, 4,096 k-points): 32 s on 16 vCPUs (AMD EPYC)."]}}